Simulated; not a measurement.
{"formula": "Tb2Ni2Al", "space_group": "Immm", "property": "optical response and colour of a metal", "method": {"name": "r²SCAN", "program": "our DFT code", "known_error": "In our tests on 21 metals, its reflectance near 633 nm missed the measured one by 4 percentage points in the median, but by 19 to 28 in copper, TiN and AuAl₂, and in an earlier test by 38 in VN."}, "notes": ["The spectrum is that of independent particles, without local fields or spin–orbit coupling. The free electrons' damping isn't calculated, but taken as 0.1 eV. The transitions between bands are smeared by 0.1 eV, and their lifetimes, which would smooth peaks and dips, are left out.", "A reflectance is a flat surface's at normal incidence, and the colour is that of its mirror reflection in daylight. They and ε are means over polarisations. The film is free-standing and has that mean ε, and the sunlight is AM1.5G. The sphere is far smaller than the wavelength, and a value for a range is a mean over photon energy.", "The 4f electrons of Tb are held in the core, so every transition from or to them is missing.", "The lowest plasmon is taken as the first energy at which ε₁ rises through zero with an ε₂ under 2, or under 5 if that zero is sharp. The strongest peak of energy loss can lie far higher. Over 8 eV ε₁ often grazes zero, so the plasmon can be many eV wide, and another zero could have counted. Its energy hasn't been tested against measurement.", "The remaining notes are on the crystal's structure and ground state.", "Tb is calculated as trivalent, with its 4f electrons held in the core, so their moment and levels are left out. Its PAW file is pslibrary's, regenerated with an added f projector that was set by agreement with VASP."], "caution": "The crystal's structure or ground state is in some doubt; see the notes after the results.", "structure": {"cell": {"a": 4.171, "b": 5.369, "c": 8.31}, "sites": [["Tb", "4i", 0, 0, 0.298], ["Ni", "4g", 0, 0.2651, 0], ["Al", "2b", 0, 0.5, 0.5]], "relaxed_in": "r²SCAN", "starting_structure": "a calculated one from the Materials Project"}, "values": {"unscreened_plasma_energy_of_free_electrons_eV": 3.89, "least_unscreened_plasma_energy_over_polarisations_eV": 2.89, "polarisation_of_plasmon_and_onset": "along a", "lowest_plasmon_eV": 14.39, "interband_onset_eV": null, "reflectance_percent": {"450 nm": 55, "550 nm": 56, "633 nm": 55, "650 nm": 56}, "permittivity_at_633_nm": {"ε1": -1.3, "ε2": 19}, "interband_ε2": {"0.5 eV": 69, "0.75 eV": 46, "1 eV": 35, "1.25 eV": 33, "1.5 eV": 23, "2 eV": 19, "3 eV": 11, "5 eV": 5.8}, "plasmonic_quality_−ε1/ε2_at_633_nm": 0.07, "colour_CIELAB": {"L*": 79, "a*": -1, "b*": 2, "C*": 2}, "sunlight_absorbed_by_an_opaque_piece_percent": 39, "daylight_through_a_10_nm_film_percent": 24, "width_of_hyperbolic_range_eV": 0.0, "absorption_of_a_small_sphere_in_water_um2_per_um3": {"400 to 700 nm": 18, "700 to 1350 nm": 5.2}, "mean_interband_ε2_from_800_to_2500_nm": 39}, "ground_state": {"method": "r²SCAN", "program": "our DFT code", "energy_above_hull_meV_per_atom": 0, "magnetic_order_without_4f_moments": "none"}, "notes_on_the_results": {"notes": ["The free electrons' plasma energy is 3.89 eV (4.7 along a, 2.9 along b and 3.8 along c). The plasmon is given for light polarised along a, where the crystal conducts best. With the transitions between bands, the lowest plasmon lies at 14.39 eV, where that polarisation's ε₁ rises through zero and ε₂, with the free electrons' part, is 0.56.", "For light polarised along a, the ε₂ of the transitions between bands is already over 1 at 0.3 eV, the lowest energy that is looked at, so no onset is given. A clear window, in which it stays under 1 just above the plasmon, is looked for only where the plasmon lies under 5 eV.", "At 633 nm, by axis, ε is −5.6 + 12i along a, 1.8 + 28i along b and −0.04 + 17i along c. Depending on the polarisation, it reflects 57% along a, 58% along b and 51% along c, a contrast of 7 points.", "The absorption of a small sphere of it in water has no strong, clear peak between 0.5 and 5 eV, but rises to 82 μm² per μm³ by 5 eV. The sphere's plasmon needs ε₁ near −3.5 and a small ε₂.", "From 1.48 eV to 2.09 eV, ε₁ is negative for one polarisation and positive for another, and that is the widest of several such stretches. But to count as hyperbolic it has to be larger in size than ε₂ in both, and no such range is 0.05 eV wide. Within that stretch it comes nearest at 1.88 eV, where ε is −7.3 + 12i along a, 2.3 + 26i along b and −0.96 + 17i along c.", "The remaining notes are on the crystal's structure and ground state.", "Learned potentials relaxed some other structures of this formula and put them higher, and DFT didn't calculate them, so one may still be lower."]}, "run_times": {"this_property": ["Our DFT code, r²SCAN single point with independent-particle optics (5 atoms, 768 k-points, 48 empty bands): 11 min on 4 vCPUs (AMD EPYC)."]}}